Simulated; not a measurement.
{"subject": "A step of wet etching: the Si–N bond of Si(OSiH₃)₂(NH₂)–NHSiH₃, attacked in water by HF with H₃PO₄, with 3 further water molecules", "context": "The cluster is a free molecule that stands for one site of silicon oxynitride, with no lattice to hold it. The etchant is met in hot phosphoric acid with a fluoride. Clusters and etchants are crossed systematically, so this needn't be a workable etch, and one step's rate isn't a film's etch rate.", "cluster_smiles": "N[Si:1](O[SiH3])(O[SiH3])[NH:2][SiH3]", "etchant_smiles": "[FH:3].OP(O)(O)=O", "numbered_atoms": "1 is the centre, 2 leaves it, and 3 or an atom like it attacks. Protons on N, O, S and halogens are free to move, so the names are of the starting forms.", "total_charge": 0, "method": {"search": "A learned potential (OrbMol-v2), with a correction for the solvent that we fitted to DFT, searched at random for the complexes, intermediates and saddles, with protons passing directly or by way of the other molecules. It kept only paths on which the named etchant breaks the named bond, though a water may bind the centre too, and which leave the cluster's other bonds whole. So an attack by another of the molecules, on another bond or on a capping group may be faster. Most of that search ran on a quicker network that we taught to copy the potential, which then refined the lowest. All structures are closed shells, so no path by way of radicals, or of the solid's own electrons and holes, was searched.", "structures_and_vibrations": "B3LYP-D4 in PySCF, in a C-PCM continuum of water with SMD's radii (but at least 2 Å for metals), then converged the lowest candidates, followed each saddle downhill to both its ends by relaxations in short steps, and gave the vibrations, by differences of its forces. Its basis is def2-SVP on H to F, and def2-TZVP on heavier atoms without the main groups' f functions, with diffuse functions on N, chalcogens and halogens. Every structure, vibration and energy here is from DFT or beyond. ", "energies": "Final energies are single points by PySCF, in the def2-TZVPD basis with density fitting, in SMD's continuum of water at 25 °C, with SMD18's radii for Br and I and at least 2 Å for each metal. Elements past Kr have def2's scalar-relativistic core potentials, and there is no other relativity, no spin–orbit coupling and no counterpoise correction. The second continuum is C-PCM, with 1.2 times the van der Waals radii (1.32 Å for H, and at least 2.4 Å for metals) and no surface tensions. The values in a vacuum are on the same structures. There most ions with two or more negative charges don't bind their last electrons, which only the basis holds in. CCSD(T) is a composite estimate of its basis limit in a vacuum, with ωB97M-V's solvation energy added: Hartree–Fock in quadruple zeta, MP2's correlation extrapolated from triple and quadruple zeta (both by PySCF), and Psi4's DLPNO-CCSD(T) less its local MP2 in triple zeta, with its normal cut-offs, but for a tight one on pairs and looser ones on triples. The bases are jun-cc-pV(n+d)Z for H, B to F and Al to Cl, cc-pwCVnZ for the d block, and aug-cc-pwCVnZ less its highest diffuse shell for the heavier p block, with core potentials from Cu on. The d block's outer cores and the heavier p block's d shells are correlated, and other cores are frozen. On 14 small reactions of ours, the local approximation was 0.014 eV (0.6% of their mean size) from canonical CCSD(T) on average, and at most 0.04 eV (3%), and bound every complex a little too weakly.", "charges_and_bond_orders": "Charges, Wiberg's bond orders (both in intrinsic atomic orbitals) and frontier levels are ωB97M-V's in SMD. Atoms are numbered by their lines in that point's own structure, and angles are in degrees.", "free_energies": "A free energy adds to each method's energy the zero-point and thermal terms of a rigid rotor and harmonic oscillator, with Grimme's free-rotor entropy for soft modes, at 1 mol/L. Each state is the lowest arrangement that was found for it, with no symmetry number or entropy of conformers, so values are for one bond. Changes of conformer and of hydrogen bonds, the moves of protons away from an intermediate's centre or within the reactants' and products' complexes, and a metal's uptake of water are all taken to be fast.", "barriers_and_rates": "The barrier is the largest rise in free energy along the path, from the separate reactants, their complex, or any intermediate that is reached before that rise's top. B3LYP-D4, with estimated thermal terms, judges which minima off the path are so reached. But where such a minimum seemed deep enough to raise the barrier, and its way in lay within about 30 kJ/mol of that top, ωB97M-V at 25 °C settles it for all methods. Every method's barrier is along the path that is lowest by ωB97M-V, which needn't be its own lowest. Rates are Eyring's, with no tunnelling or recrossing. The continuum is that of pure water at 25 °C at every temperature, which is a rough stand-in for a hot or concentrated bath, and its own entropy is counted in the energy. Bringing molecules together costs a gas's entropy here, so a barrier from the separate reactants probably grows too fast with temperature, by roughly 15 kJ/mol in 100 K, and these rates give no reliable activation energy."}, "known_errors": "These calculations missed their check against measurements, in every method. On 31 measured rates of molecules in water, ωB97M-V's barriers are 13 kJ/mol (17%) off on average, which is over a hundredfold in rate. It orders 49 of 53 clearly different pairs of molecules' rates rightly, but its differences are about as far off as the measured ones are large. Against 19 etch rates of Si, Ge and their compounds, each taken as one site's barrier, it's 27 kJ/mol (30%) off, and orders only 16 of 21 clear pairs rightly, so it doesn't predict selectivities. Its 22 activation energies are 30 kJ/mol (51%) too low on average. No molecule tested an oxidation, fluoride's attack on Si, or any bond of Si or Ge but Si–O, and nothing tested HfO₂, ZrO₂, a low-k film or any III–V compound but AlN. For Si–N bonds, ωB97M-V's barriers are 38 kJ/mol (40%) too low on average against six etch rates of silicon nitride, and they wrongly make it faster than silica in dilute HF. In our own tests, three new searches in place of the one, with an earlier and less thorough way of following them up, moved 102 barriers by 4 kJ/mol (6%) on average, 13 of them by over 10, and by at most 26. Converging and vibrating the structures again in a triple-zeta basis on every atom moved 21 smaller cases' barriers by 1.2 kJ/mol (1.4%) on average, and by at most 4. The forces leave out the grid's response. Adding it, on a finer grid, moved 34 structures' free energies by 0.3 kJ/mol on average (0.4% of a typical barrier), and by at most 3.", "separate_reactants": {"about": "The zero of every level is the cluster alone at 1 mol/L, and the etchant together with its waters at 1 mol/L, each in the continuum. That leaves out the coming together of HF and H₃PO₄ from a dilute bath, whose free energy is +3 kJ/mol by ωB97M-V at 1 mol/L, from three waters round each.", "cluster": {"centre": "Si2", "centre's_charge": 1.84, "centre's_neighbours": [{"atoms": "Si2–N3", "group": "NH(Si), which leaves", "length_ang": 1.706, "bond_order": 0.78, "charge": -1.2, "hydrogen_bonds_accepted": 0}, {"atoms": "Si2–N1", "group": "NH₂", "length_ang": 1.695, "bond_order": 0.85, "charge": -1.05, "hydrogen_bonds_accepted": 0, "angle_from_the_leaving_atom": 111}, {"atoms": "Si2–O5", "group": "O(Si)", "length_ang": 1.646, "bond_order": 0.68, "charge": -1.02, "hydrogen_bonds_accepted": 0, "angle_from_the_leaving_atom": 103}, {"atoms": "Si2–O7", "group": "O(Si)", "length_ang": 1.642, "bond_order": 0.7, "charge": -1.02, "hydrogen_bonds_accepted": 0, "angle_from_the_leaving_atom": 114}], "highest_filled_eV": -9.885, "lowest_empty_eV": 0.832}, "etchant_with_its_waters": {"molecules": "H₃PO₄ + HF + 3 H₂O", "highest_filled_eV": -11.449}}, "mechanism": "associative: the centre takes a new group, and the bond breaks afterwards", "lowest_path_found": [{"point": "the reactants' complex", "molecules": "Si₄H₁₃N₂O₂⁺ + H₂PO₄⁻ + HF + 3 H₂O", "free_energy_at_25_C_kJ_per_mol": {"ωB97M-V": 2.7, "PBE0-D3(BJ)": -3.7, "r²SCAN-D4": -2.6, "LC-ωPBE-D3(BJ)": -3.6, "ωB97M-V in C-PCM": 9.4}, "energy_without_thermal_terms_by_ωB97M-V_kJ_per_mol": -65.4, "centre": "Si2", "centre's_charge": 1.89, "centre's_neighbours": [{"atoms": "Si2–N7", "group": "NH(Si), which leaves", "length_ang": 1.687, "bond_order": 0.84, "charge": -1.2, "hydrogen_bonds_accepted": 0}, {"atoms": "Si2–N1", "group": "NH₃", "length_ang": 1.815, "bond_order": 0.56, "charge": -0.81, "hydrogen_bonds_accepted": 0, "angle_from_the_leaving_atom": 111}, {"atoms": "Si2–O3", "group": "O(Si)", "length_ang": 1.605, "bond_order": 0.78, "charge": -1.0, "hydrogen_bonds_accepted": 0, "angle_from_the_leaving_atom": 112}, {"atoms": "Si2–O5", "group": "O(Si)", "length_ang": 1.604, "bond_order": 0.77, "charge": -1.0, "hydrogen_bonds_accepted": 0, "angle_from_the_leaving_atom": 113}]}, {"point": "saddle 1", "what": "Between the two ends of its descents, Si2–O14 forms.", "unstable_mode_per_cm": "35i", "that_mode_mostly_changes": ["Si2–O14"], "free_energy_at_25_C_kJ_per_mol": {"ωB97M-V": 9.6, "PBE0-D3(BJ)": 9.7, "r²SCAN-D4": 9.4, "LC-ωPBE-D3(BJ)": 6.5, "ωB97M-V in C-PCM": 20.5}, "energy_without_thermal_terms_by_ωB97M-V_kJ_per_mol": -64.6, "centre": "Si2", "centre's_charge": 1.86, "centre's_neighbours": [{"atoms": "Si2–N7", "group": "NH(Si), which leaves", "length_ang": 1.688, "bond_order": 0.83, "charge": -1.18, "hydrogen_bonds_accepted": 0}, {"atoms": "Si2–N1", "group": "NH₃", "length_ang": 1.83, "bond_order": 0.56, "charge": -0.79, "hydrogen_bonds_accepted": 0, "angle_from_the_leaving_atom": 115}, {"atoms": "Si2–O3", "group": "O(Si)", "length_ang": 1.617, "bond_order": 0.76, "charge": -1.0, "hydrogen_bonds_accepted": 0, "angle_from_the_leaving_atom": 123}, {"atoms": "Si2–O5", "group": "O(Si)", "length_ang": 1.644, "bond_order": 0.69, "charge": -1.02, "hydrogen_bonds_accepted": 0, "angle_from_the_leaving_atom": 102}, {"atoms": "Si2–O14", "group": "O(P)", "length_ang": 2.481, "bond_order": 0.13, "charge": -1.03, "hydrogen_bonds_accepted": 0, "angle_from_the_leaving_atom": 79}]}, {"point": "intermediate 1", "what": "an adduct", "molecules": "Si₄H₁₅PN₂O₆ + HF + 3 H₂O", "free_energy_at_25_C_kJ_per_mol": {"ωB97M-V": -20.4, "PBE0-D3(BJ)": -20.9, "r²SCAN-D4": -22.2, "LC-ωPBE-D3(BJ)": -27.6, "ωB97M-V in C-PCM": -11.8}, "energy_without_thermal_terms_by_ωB97M-V_kJ_per_mol": -102.9, "centre": "Si2", "centre's_charge": 1.8, "centre's_neighbours": [{"atoms": "Si2–N7", "group": "NH(Si), which leaves", "length_ang": 1.718, "bond_order": 0.8, "charge": -1.17, "hydrogen_bonds_accepted": 0}, {"atoms": "Si2–N1", "group": "NH₃", "length_ang": 1.995, "bond_order": 0.42, "charge": -0.76, "hydrogen_bonds_accepted": 0, "angle_from_the_leaving_atom": 90}, {"atoms": "Si2–O3", "group": "O(Si)", "length_ang": 1.667, "bond_order": 0.66, "charge": -1.0, "hydrogen_bonds_accepted": 1, "angle_from_the_leaving_atom": 124}, {"atoms": "Si2–O5", "group": "O(Si)", "length_ang": 1.652, "bond_order": 0.69, "charge": -1.01, "hydrogen_bonds_accepted": 0, "angle_from_the_leaving_atom": 124}, {"atoms": "Si2–O14", "group": "O(P)", "length_ang": 1.795, "bond_order": 0.49, "charge": -0.96, "hydrogen_bonds_accepted": 0, "angle_from_the_leaving_atom": 88}]}, {"point": "saddle 2", "what": "Between the two ends of its descents, H30 moves from F9 to O16 and H31 moves from O16 to N7.", "unstable_mode_per_cm": "875i", "that_mode_mostly_changes": ["N7–H31", "O16–H31"], "free_energy_at_25_C_kJ_per_mol": {"ωB97M-V": 3.3, "PBE0-D3(BJ)": -3.0, "r²SCAN-D4": -8.7, "LC-ωPBE-D3(BJ)": -10.3, "ωB97M-V in C-PCM": 16.3}, "energy_without_thermal_terms_by_ωB97M-V_kJ_per_mol": -70.4, "centre": "Si2", "centre's_charge": 1.83, "centre's_neighbours": [{"atoms": "Si2–N7", "group": "NH(Si), which leaves", "length_ang": 1.793, "bond_order": 0.64, "charge": -1.07, "hydrogen_bonds_accepted": 1}, {"atoms": "Si2–N1", "group": "NH₃", "length_ang": 1.979, "bond_order": 0.43, "charge": -0.76, "hydrogen_bonds_accepted": 0, "angle_from_the_leaving_atom": 89}, {"atoms": "Si2–O3", "group": "O(Si)", "length_ang": 1.631, "bond_order": 0.72, "charge": -1.01, "hydrogen_bonds_accepted": 0, "angle_from_the_leaving_atom": 121}, {"atoms": "Si2–O5", "group": "O(Si)", "length_ang": 1.641, "bond_order": 0.72, "charge": -1.0, "hydrogen_bonds_accepted": 0, "angle_from_the_leaving_atom": 120}, {"atoms": "Si2–O14", "group": "O(P)", "length_ang": 1.774, "bond_order": 0.51, "charge": -0.97, "hydrogen_bonds_accepted": 0, "angle_from_the_leaving_atom": 86}], "other_changing_bonds": [{"atoms": "N7–H31", "length_ang": 1.347, "bond_order": 0.37}, {"atoms": "F9–H30", "length_ang": 1.407, "bond_order": 0.21}, {"atoms": "O16–H30", "length_ang": 1.043, "bond_order": 0.62}, {"atoms": "O16–H31", "length_ang": 1.18, "bond_order": 0.46}]}, {"point": "intermediate 2", "what": "an adduct", "molecules": "Si₄H₁₅PN₂O₆ + HF + 3 H₂O", "free_energy_at_25_C_kJ_per_mol": {"ωB97M-V": -24.2, "PBE0-D3(BJ)": -27.8, "r²SCAN-D4": -28.8, "LC-ωPBE-D3(BJ)": -34.3, "ωB97M-V in C-PCM": -19.5}, "energy_without_thermal_terms_by_ωB97M-V_kJ_per_mol": -105.3, "centre": "Si2", "centre's_charge": 1.85, "centre's_neighbours": [{"atoms": "Si2–N7", "group": "NH₂(Si), which leaves", "length_ang": 1.965, "bond_order": 0.44, "charge": -0.93, "hydrogen_bonds_accepted": 0}, {"atoms": "Si2–N1", "group": "NH₃", "length_ang": 1.922, "bond_order": 0.48, "charge": -0.76, "hydrogen_bonds_accepted": 0, "angle_from_the_leaving_atom": 176}, {"atoms": "Si2–O3", "group": "O(Si)", "length_ang": 1.629, "bond_order": 0.72, "charge": -1.01, "hydrogen_bonds_accepted": 0, "angle_from_the_leaving_atom": 91}, {"atoms": "Si2–O5", "group": "O(Si)", "length_ang": 1.63, "bond_order": 0.72, "charge": -1.01, "hydrogen_bonds_accepted": 0, "angle_from_the_leaving_atom": 90}, {"atoms": "Si2–O14", "group": "O(P)", "length_ang": 1.674, "bond_order": 0.64, "charge": -0.98, "hydrogen_bonds_accepted": 0, "angle_from_the_leaving_atom": 87}]}, {"point": "saddle 3", "what": "Between the two ends of its descents, Si2–F9 forms and H34 moves from F9 to O15.", "unstable_mode_per_cm": "67i", "that_mode_mostly_changes": ["Si2–F9"], "free_energy_at_25_C_kJ_per_mol": {"ωB97M-V": 9.0, "PBE0-D3(BJ)": 9.2, "r²SCAN-D4": 2.6, "LC-ωPBE-D3(BJ)": 2.0, "ωB97M-V in C-PCM": 22.0}, "energy_without_thermal_terms_by_ωB97M-V_kJ_per_mol": -79.4, "centre": "Si2", "centre's_charge": 1.83, "centre's_neighbours": [{"atoms": "Si2–N7", "group": "NH₂(Si), which leaves", "length_ang": 1.942, "bond_order": 0.47, "charge": -0.92, "hydrogen_bonds_accepted": 0}, {"atoms": "Si2–N1", "group": "NH₃", "length_ang": 1.913, "bond_order": 0.49, "charge": -0.76, "hydrogen_bonds_accepted": 0, "angle_from_the_leaving_atom": 165}, {"atoms": "Si2–O3", "group": "O(Si)", "length_ang": 1.642, "bond_order": 0.69, "charge": -1.02, "hydrogen_bonds_accepted": 0, "angle_from_the_leaving_atom": 98}, {"atoms": "Si2–O5", "group": "O(Si)", "length_ang": 1.658, "bond_order": 0.68, "charge": -1.01, "hydrogen_bonds_accepted": 0, "angle_from_the_leaving_atom": 88}, {"atoms": "Si2–F9", "group": "FH", "length_ang": 2.741, "bond_order": 0.06, "charge": -0.58, "hydrogen_bonds_accepted": 0, "angle_from_the_leaving_atom": 75}, {"atoms": "Si2–O14", "group": "O(P)", "length_ang": 1.695, "bond_order": 0.62, "charge": -0.98, "hydrogen_bonds_accepted": 0, "angle_from_the_leaving_atom": 86}], "other_changing_bonds": [{"atoms": "F9–H34", "length_ang": 1.07, "bond_order": 0.48}, {"atoms": "O15–H34", "length_ang": 1.297, "bond_order": 0.35}]}, {"point": "intermediate 3", "what": "an adduct", "molecules": "Si₄H₁₆PN₂O₆F + 3 H₂O", "free_energy_at_25_C_kJ_per_mol": {"ωB97M-V": -74.6, "PBE0-D3(BJ)": -67.9, "r²SCAN-D4": -76.3, "LC-ωPBE-D3(BJ)": -81.6, "ωB97M-V in C-PCM": -64.3}, "energy_without_thermal_terms_by_ωB97M-V_kJ_per_mol": -175.8, "centre": "Si2", "centre's_charge": 1.81, "centre's_neighbours": [{"atoms": "Si2–N7", "group": "NH₂(Si), which leaves", "length_ang": 1.954, "bond_order": 0.45, "charge": -0.91, "hydrogen_bonds_accepted": 0}, {"atoms": "Si2–N1", "group": "NH₃", "length_ang": 1.935, "bond_order": 0.47, "charge": -0.74, "hydrogen_bonds_accepted": 0, "angle_from_the_leaving_atom": 179}, {"atoms": "Si2–O3", "group": "O(Si)", "length_ang": 1.756, "bond_order": 0.56, "charge": -1.0, "hydrogen_bonds_accepted": 1, "angle_from_the_leaving_atom": 90}, {"atoms": "Si2–O5", "group": "O(Si)", "length_ang": 1.73, "bond_order": 0.57, "charge": -1.01, "hydrogen_bonds_accepted": 1, "angle_from_the_leaving_atom": 90}, {"atoms": "Si2–F9", "group": "F", "length_ang": 1.711, "bond_order": 0.49, "charge": -0.61, "hydrogen_bonds_accepted": 0, "angle_from_the_leaving_atom": 89}, {"atoms": "Si2–O14", "group": "O(P)", "length_ang": 1.768, "bond_order": 0.51, "charge": -0.97, "hydrogen_bonds_accepted": 0, "angle_from_the_leaving_atom": 89}]}, {"point": "saddle 4", "what": "Between the two ends of its descents, Si2–O14 breaks.", "unstable_mode_per_cm": "54i", "that_mode_mostly_changes": ["Si2–O14"], "free_energy_at_25_C_kJ_per_mol": {"ωB97M-V": -20.5, "PBE0-D3(BJ)": -13.4, "r²SCAN-D4": -20.9, "LC-ωPBE-D3(BJ)": -24.0, "ωB97M-V in C-PCM": -10.2}, "energy_without_thermal_terms_by_ωB97M-V_kJ_per_mol": -113.7, "centre": "Si2", "centre's_charge": 1.87, "centre's_neighbours": [{"atoms": "Si2–N7", "group": "NH₂(Si), which leaves", "length_ang": 1.939, "bond_order": 0.47, "charge": -0.93, "hydrogen_bonds_accepted": 0}, {"atoms": "Si2–N1", "group": "NH₃", "length_ang": 1.91, "bond_order": 0.49, "charge": -0.76, "hydrogen_bonds_accepted": 0, "angle_from_the_leaving_atom": 174}, {"atoms": "Si2–O3", "group": "O(Si)", "length_ang": 1.665, "bond_order": 0.66, "charge": -1.01, "hydrogen_bonds_accepted": 0, "angle_from_the_leaving_atom": 88}, {"atoms": "Si2–O5", "group": "O(Si)", "length_ang": 1.66, "bond_order": 0.68, "charge": -1.01, "hydrogen_bonds_accepted": 0, "angle_from_the_leaving_atom": 89}, {"atoms": "Si2–F9", "group": "F", "length_ang": 1.642, "bond_order": 0.57, "charge": -0.61, "hydrogen_bonds_accepted": 0, "angle_from_the_leaving_atom": 93}, {"atoms": "Si2–O14", "group": "O(P)", "length_ang": 2.53, "bond_order": 0.13, "charge": -1.01, "hydrogen_bonds_accepted": 1, "angle_from_the_leaving_atom": 88}]}, {"point": "intermediate 4", "what": "an adduct", "molecules": "Si₄H₁₄N₂O₂F⁺ + H₂PO₄⁻ + 3 H₂O", "free_energy_at_25_C_kJ_per_mol": {"ωB97M-V": -30.2, "PBE0-D3(BJ)": -26.7, "r²SCAN-D4": -32.5, "LC-ωPBE-D3(BJ)": -35.0, "ωB97M-V in C-PCM": -20.7}, "energy_without_thermal_terms_by_ωB97M-V_kJ_per_mol": -117.5, "centre": "Si2", "centre's_charge": 1.91, "centre's_neighbours": [{"atoms": "Si2–N7", "group": "NH₂(Si), which leaves", "length_ang": 1.942, "bond_order": 0.46, "charge": -0.94, "hydrogen_bonds_accepted": 0}, {"atoms": "Si2–N1", "group": "NH₃", "length_ang": 1.912, "bond_order": 0.48, "charge": -0.77, "hydrogen_bonds_accepted": 0, "angle_from_the_leaving_atom": 179}, {"atoms": "Si2–O3", "group": "O(Si)", "length_ang": 1.629, "bond_order": 0.71, "charge": -1.01, "hydrogen_bonds_accepted": 0, "angle_from_the_leaving_atom": 89}, {"atoms": "Si2–O5", "group": "O(Si)", "length_ang": 1.628, "bond_order": 0.71, "charge": -1.01, "hydrogen_bonds_accepted": 0, "angle_from_the_leaving_atom": 91}, {"atoms": "Si2–F9", "group": "F", "length_ang": 1.634, "bond_order": 0.59, "charge": -0.59, "hydrogen_bonds_accepted": 0, "angle_from_the_leaving_atom": 89}]}, {"point": "saddle 5", "what": "Between the two ends of its descents, Si2–O17 forms.", "unstable_mode_per_cm": "67i", "that_mode_mostly_changes": ["Si2–O17"], "free_energy_at_25_C_kJ_per_mol": {"ωB97M-V": -3.4, "PBE0-D3(BJ)": 3.2, "r²SCAN-D4": -5.8, "LC-ωPBE-D3(BJ)": -1.4, "ωB97M-V in C-PCM": 10.6}, "energy_without_thermal_terms_by_ωB97M-V_kJ_per_mol": -94.2, "centre": "Si2", "centre's_charge": 1.88, "centre's_neighbours": [{"atoms": "Si2–N7", "group": "NH₂(Si), which leaves", "length_ang": 1.938, "bond_order": 0.48, "charge": -0.92, "hydrogen_bonds_accepted": 0}, {"atoms": "Si2–N1", "group": "NH₃", "length_ang": 1.902, "bond_order": 0.51, "charge": -0.76, "hydrogen_bonds_accepted": 0, "angle_from_the_leaving_atom": 165}, {"atoms": "Si2–O3", "group": "O(Si)", "length_ang": 1.638, "bond_order": 0.7, "charge": -1.02, "hydrogen_bonds_accepted": 0, "angle_from_the_leaving_atom": 97}, {"atoms": "Si2–O5", "group": "O(Si)", "length_ang": 1.644, "bond_order": 0.7, "charge": -1.01, "hydrogen_bonds_accepted": 0, "angle_from_the_leaving_atom": 90}, {"atoms": "Si2–F9", "group": "F", "length_ang": 1.668, "bond_order": 0.54, "charge": -0.57, "hydrogen_bonds_accepted": 1, "angle_from_the_leaving_atom": 85}, {"atoms": "Si2–O17", "group": "OH₂", "length_ang": 2.867, "bond_order": 0.07, "charge": -0.75, "hydrogen_bonds_accepted": 1, "angle_from_the_leaving_atom": 88}]}, {"point": "intermediate 5", "what": "an adduct", "molecules": "Si₄H₁₆N₂O₃F⁺ + H₂PO₄⁻ + 2 H₂O", "free_energy_at_25_C_kJ_per_mol": {"ωB97M-V": -43.8, "PBE0-D3(BJ)": -41.2, "r²SCAN-D4": -48.9, "LC-ωPBE-D3(BJ)": -51.7, "ωB97M-V in C-PCM": -33.0}, "energy_without_thermal_terms_by_ωB97M-V_kJ_per_mol": -137.3, "centre": "Si2", "centre's_charge": 1.82, "centre's_neighbours": [{"atoms": "Si2–N7", "group": "NH₂(Si), which leaves", "length_ang": 1.94, "bond_order": 0.47, "charge": -0.92, "hydrogen_bonds_accepted": 0}, {"atoms": "Si2–N1", "group": "NH₃", "length_ang": 1.942, "bond_order": 0.47, "charge": -0.75, "hydrogen_bonds_accepted": 0, "angle_from_the_leaving_atom": 174}, {"atoms": "Si2–O3", "group": "O(Si)", "length_ang": 1.707, "bond_order": 0.59, "charge": -1.01, "hydrogen_bonds_accepted": 0, "angle_from_the_leaving_atom": 92}, {"atoms": "Si2–O5", "group": "O(Si)", "length_ang": 1.733, "bond_order": 0.57, "charge": -1.01, "hydrogen_bonds_accepted": 1, "angle_from_the_leaving_atom": 92}, {"atoms": "Si2–F9", "group": "F", "length_ang": 1.697, "bond_order": 0.51, "charge": -0.63, "hydrogen_bonds_accepted": 0, "angle_from_the_leaving_atom": 89}, {"atoms": "Si2–O17", "group": "OH₂", "length_ang": 1.862, "bond_order": 0.45, "charge": -0.72, "hydrogen_bonds_accepted": 0, "angle_from_the_leaving_atom": 88}]}, {"point": "saddle 6", "what": "Between the two ends of its descents, H39 moves from O17 to O14.", "unstable_mode_per_cm": "541i", "that_mode_mostly_changes": ["O17–H39", "O14–H39"], "free_energy_at_25_C_kJ_per_mol": {"ωB97M-V": -44.6, "PBE0-D3(BJ)": -38.9, "r²SCAN-D4": -49.4, "LC-ωPBE-D3(BJ)": -50.5, "ωB97M-V in C-PCM": -37.4}, "energy_without_thermal_terms_by_ωB97M-V_kJ_per_mol": -127.2, "note": "By ωB97M-V, with the thermal terms, it lies under a neighbouring minimum, and so is no barrier from that side.", "centre": "Si2", "centre's_charge": 1.81, "centre's_neighbours": [{"atoms": "Si2–N7", "group": "NH₂(Si), which leaves", "length_ang": 1.964, "bond_order": 0.45, "charge": -0.92, "hydrogen_bonds_accepted": 0}, {"atoms": "Si2–N1", "group": "NH₃", "length_ang": 1.941, "bond_order": 0.46, "charge": -0.75, "hydrogen_bonds_accepted": 0, "angle_from_the_leaving_atom": 177}, {"atoms": "Si2–O3", "group": "O(Si)", "length_ang": 1.725, "bond_order": 0.58, "charge": -1.02, "hydrogen_bonds_accepted": 0, "angle_from_the_leaving_atom": 91}, {"atoms": "Si2–O5", "group": "O(Si)", "length_ang": 1.752, "bond_order": 0.54, "charge": -0.99, "hydrogen_bonds_accepted": 1, "angle_from_the_leaving_atom": 92}, {"atoms": "Si2–F9", "group": "F", "length_ang": 1.707, "bond_order": 0.5, "charge": -0.63, "hydrogen_bonds_accepted": 0, "angle_from_the_leaving_atom": 90}, {"atoms": "Si2–O17", "group": "OH", "length_ang": 1.775, "bond_order": 0.52, "charge": -0.79, "hydrogen_bonds_accepted": 1, "angle_from_the_leaving_atom": 87}], "other_changing_bonds": [{"atoms": "O14–H39", "length_ang": 1.17, "bond_order": 0.46}, {"atoms": "O17–H39", "length_ang": 1.239, "bond_order": 0.38}], "other_imaginary_modes_counted_as_real_per_cm": ["35i"]}, {"point": "intermediate 6", "what": "an adduct", "molecules": "Si₄H₁₅N₂O₃F + H₃PO₄ + 2 H₂O", "free_energy_at_25_C_kJ_per_mol": {"ωB97M-V": -55.5, "PBE0-D3(BJ)": -51.2, "r²SCAN-D4": -59.3, "LC-ωPBE-D3(BJ)": -61.7, "ωB97M-V in C-PCM": -51.9}, "energy_without_thermal_terms_by_ωB97M-V_kJ_per_mol": -147.3, "centre": "Si2", "centre's_charge": 1.82, "centre's_neighbours": [{"atoms": "Si2–N7", "group": "NH₂(Si), which leaves", "length_ang": 1.959, "bond_order": 0.45, "charge": -0.92, "hydrogen_bonds_accepted": 0}, {"atoms": "Si2–N1", "group": "NH₃", "length_ang": 1.956, "bond_order": 0.45, "charge": -0.75, "hydrogen_bonds_accepted": 0, "angle_from_the_leaving_atom": 177}, {"atoms": "Si2–O3", "group": "O(Si)", "length_ang": 1.731, "bond_order": 0.56, "charge": -1.01, "hydrogen_bonds_accepted": 0, "angle_from_the_leaving_atom": 90}, {"atoms": "Si2–O5", "group": "O(Si)", "length_ang": 1.754, "bond_order": 0.54, "charge": -0.99, "hydrogen_bonds_accepted": 1, "angle_from_the_leaving_atom": 92}, {"atoms": "Si2–F9", "group": "F", "length_ang": 1.71, "bond_order": 0.5, "charge": -0.64, "hydrogen_bonds_accepted": 0, "angle_from_the_leaving_atom": 89}, {"atoms": "Si2–O17", "group": "OH", "length_ang": 1.766, "bond_order": 0.56, "charge": -0.86, "hydrogen_bonds_accepted": 1, "angle_from_the_leaving_atom": 89}]}, {"point": "saddle 7", "what": "Between the two ends of its descents, Si2–N7 breaks.", "unstable_mode_per_cm": "71i", "that_mode_mostly_changes": ["Si2–N7"], "free_energy_at_25_C_kJ_per_mol": {"ωB97M-V": -24.5, "PBE0-D3(BJ)": -14.1, "r²SCAN-D4": -27.5, "LC-ωPBE-D3(BJ)": -20.6, "ωB97M-V in C-PCM": -12.9}, "energy_without_thermal_terms_by_ωB97M-V_kJ_per_mol": -106.5, "centre": "Si2", "centre's_charge": 1.87, "centre's_neighbours": [{"atoms": "Si2–N7", "group": "NH₂(Si), which leaves", "length_ang": 2.848, "bond_order": 0.09, "charge": -1.0, "hydrogen_bonds_accepted": 0}, {"atoms": "Si2–N1", "group": "NH₃", "length_ang": 1.95, "bond_order": 0.45, "charge": -0.75, "hydrogen_bonds_accepted": 0, "angle_from_the_leaving_atom": 83}, {"atoms": "Si2–O3", "group": "O(Si)", "length_ang": 1.68, "bond_order": 0.66, "charge": -1.01, "hydrogen_bonds_accepted": 0, "angle_from_the_leaving_atom": 75}, {"atoms": "Si2–O5", "group": "O(Si)", "length_ang": 1.66, "bond_order": 0.66, "charge": -1.02, "hydrogen_bonds_accepted": 0, "angle_from_the_leaving_atom": 178}, {"atoms": "Si2–F9", "group": "F", "length_ang": 1.71, "bond_order": 0.5, "charge": -0.59, "hydrogen_bonds_accepted": 1, "angle_from_the_leaving_atom": 83}, {"atoms": "Si2–O17", "group": "OH", "length_ang": 1.69, "bond_order": 0.65, "charge": -0.84, "hydrogen_bonds_accepted": 1, "angle_from_the_leaving_atom": 76}]}, {"point": "the products' complex", "molecules": "Si₃H₁₀NO₃F + H₂PO₄⁻ + SiH₆N⁺ + 2 H₂O", "free_energy_at_25_C_kJ_per_mol": {"ωB97M-V": -75.9, "PBE0-D3(BJ)": -74.0, "r²SCAN-D4": -83.0, "LC-ωPBE-D3(BJ)": -76.4, "ωB97M-V in C-PCM": -67.7}, "energy_without_thermal_terms_by_ωB97M-V_kJ_per_mol": -165.5, "centre": "Si2", "centre's_charge": 1.9, "centre's_neighbours": [{"atoms": "Si2–N7", "group": "NH₃(Si), which leaves", "length_ang": 5.296, "bond_order": 0, "charge": -0.8, "hydrogen_bonds_accepted": 0}, {"atoms": "Si2–N1", "group": "NH₃", "length_ang": 1.929, "bond_order": 0.45, "charge": -0.77, "hydrogen_bonds_accepted": 0}, {"atoms": "Si2–O3", "group": "O(Si)", "length_ang": 1.658, "bond_order": 0.69, "charge": -1.02, "hydrogen_bonds_accepted": 0}, {"atoms": "Si2–O5", "group": "O(Si)", "length_ang": 1.653, "bond_order": 0.69, "charge": -1.02, "hydrogen_bonds_accepted": 0}, {"atoms": "Si2–F9", "group": "F", "length_ang": 1.722, "bond_order": 0.49, "charge": -0.62, "hydrogen_bonds_accepted": 0}, {"atoms": "Si2–O17", "group": "OH", "length_ang": 1.684, "bond_order": 0.68, "charge": -0.87, "hydrogen_bonds_accepted": 1}]}], "another_path": {"mechanism": "associative: the centre takes a new group, and the bond breaks afterwards", "points": ["the reactants' complex", {"point": "saddle 8", "what": "Between the two ends of its descents, Si2–F9 forms and H30 moves from F9 to O14.", "unstable_mode_per_cm": "135i", "that_mode_mostly_changes": ["Si2–F9", "F9–H30", "O14–H30"], "free_energy_at_25_C_kJ_per_mol": {"ωB97M-V": 10.2, "PBE0-D3(BJ)": 12.4, "r²SCAN-D4": 4.1, "LC-ωPBE-D3(BJ)": 10.1, "ωB97M-V in C-PCM": 15.9}, "energy_without_thermal_terms_by_ωB97M-V_kJ_per_mol": -63.0, "centre": "Si2", "centre's_charge": 1.86, "centre's_neighbours": [{"atoms": "Si2–N7", "group": "NH(Si), which leaves", "length_ang": 1.688, "bond_order": 0.85, "charge": -1.18, "hydrogen_bonds_accepted": 0}, {"atoms": "Si2–N1", "group": "NH₃", "length_ang": 1.825, "bond_order": 0.57, "charge": -0.79, "hydrogen_bonds_accepted": 0, "angle_from_the_leaving_atom": 115}, {"atoms": "Si2–O3", "group": "O(Si)", "length_ang": 1.642, "bond_order": 0.71, "charge": -1.02, "hydrogen_bonds_accepted": 0, "angle_from_the_leaving_atom": 105}, {"atoms": "Si2–O5", "group": "O(Si)", "length_ang": 1.621, "bond_order": 0.74, "charge": -1.0, "hydrogen_bonds_accepted": 0, "angle_from_the_leaving_atom": 121}, {"atoms": "Si2–F9", "group": "F", "length_ang": 2.431, "bond_order": 0.12, "charge": -0.63, "hydrogen_bonds_accepted": 1, "angle_from_the_leaving_atom": 77}], "other_changing_bonds": [{"atoms": "F9–H30", "length_ang": 1.253, "bond_order": 0.31}, {"atoms": "O14–H30", "length_ang": 1.111, "bond_order": 0.52}]}, {"point": "intermediate 7", "what": "an adduct", "molecules": "Si₄H₁₃N₂O₂F + H₃PO₄ + 3 H₂O", "free_energy_at_25_C_kJ_per_mol": {"ωB97M-V": -34.1, "PBE0-D3(BJ)": -30.7, "r²SCAN-D4": -37.8, "LC-ωPBE-D3(BJ)": -33.8, "ωB97M-V in C-PCM": -24.7}, "energy_without_thermal_terms_by_ωB97M-V_kJ_per_mol": -117.4, "centre": "Si2", "centre's_charge": 1.84, "centre's_neighbours": [{"atoms": "Si2–N7", "group": "NH(Si), which leaves", "length_ang": 1.749, "bond_order": 0.71, "charge": -1.15, "hydrogen_bonds_accepted": 1}, {"atoms": "Si2–N1", "group": "NH₃", "length_ang": 1.95, "bond_order": 0.45, "charge": -0.77, "hydrogen_bonds_accepted": 0, "angle_from_the_leaving_atom": 91}, {"atoms": "Si2–O3", "group": "O(Si)", "length_ang": 1.659, "bond_order": 0.69, "charge": -1.02, "hydrogen_bonds_accepted": 0, "angle_from_the_leaving_atom": 120}, {"atoms": "Si2–O5", "group": "O(Si)", "length_ang": 1.659, "bond_order": 0.69, "charge": -1.01, "hydrogen_bonds_accepted": 0, "angle_from_the_leaving_atom": 122}, {"atoms": "Si2–F9", "group": "F", "length_ang": 1.733, "bond_order": 0.47, "charge": -0.61, "hydrogen_bonds_accepted": 0, "angle_from_the_leaving_atom": 89}], "imaginary_modes_counted_as_real_per_cm": ["105i"]}, {"point": "saddle 9", "what": "Between the two ends of its descents, H31 moves from O10 to N7.", "unstable_mode_per_cm": "963i", "that_mode_mostly_changes": ["N7–H31", "O10–H31"], "free_energy_at_25_C_kJ_per_mol": {"ωB97M-V": -26.9, "PBE0-D3(BJ)": -28.8, "r²SCAN-D4": -37.1, "LC-ωPBE-D3(BJ)": -30.5, "ωB97M-V in C-PCM": -18.6}, "energy_without_thermal_terms_by_ωB97M-V_kJ_per_mol": -97.7, "centre": "Si2", "centre's_charge": 1.86, "centre's_neighbours": [{"atoms": "Si2–N7", "group": "NH(Si), which leaves", "length_ang": 1.79, "bond_order": 0.63, "charge": -1.07, "hydrogen_bonds_accepted": 1}, {"atoms": "Si2–N1", "group": "NH₃", "length_ang": 1.941, "bond_order": 0.46, "charge": -0.77, "hydrogen_bonds_accepted": 0, "angle_from_the_leaving_atom": 91}, {"atoms": "Si2–O3", "group": "O(Si)", "length_ang": 1.649, "bond_order": 0.71, "charge": -1.01, "hydrogen_bonds_accepted": 0, "angle_from_the_leaving_atom": 118}, {"atoms": "Si2–O5", "group": "O(Si)", "length_ang": 1.654, "bond_order": 0.71, "charge": -1.01, "hydrogen_bonds_accepted": 0, "angle_from_the_leaving_atom": 121}, {"atoms": "Si2–F9", "group": "F", "length_ang": 1.721, "bond_order": 0.48, "charge": -0.61, "hydrogen_bonds_accepted": 0, "angle_from_the_leaving_atom": 88}], "other_changing_bonds": [{"atoms": "N7–H31", "length_ang": 1.303, "bond_order": 0.4}, {"atoms": "O10–H31", "length_ang": 1.206, "bond_order": 0.43}]}, "intermediate 4", "saddle 5", "intermediate 5", "saddle 6", "intermediate 6", "saddle 7", "the products' complex"]}, "net_reaction": {"about": "That bond's reaction with the neutral reagent, between separate molecules in the continuum with no explicit water, each at 1 mol/L but for water, which is pure. Against eight measured equilibria, ωB97M-V's net reactions are 28 kJ/mol (109%) too favourable for the four in which HF replaces a borate's OH, and 6 (47%) off on average for the rest. Against the NBS tables (Wagman et al., J. Phys. Chem. Ref. Data 11, Suppl. 2, 1982), ωB97M-V in SMD hydrates a lone HF 14 kJ/mol (43%) too weakly, and a water 4 kJ/mol (16%) too strongly, which by itself makes the side with HF too high.", "smiles": "F + N[Si](N[SiH3])(O[SiH3])O[SiH3] >> N[SiH3] + N[Si](F)(O[SiH3])O[SiH3]", "free_energy_at_25_C_kJ_per_mol": {"ωB97M-V": -71.6, "PBE0-D3(BJ)": -66.9, "r²SCAN-D4": -76.5, "LC-ωPBE-D3(BJ)": -64.8, "CCSD(T)": -72.2, "ωB97M-V in C-PCM": -73.5}, "energy_without_thermal_terms_by_ωB97M-V_kJ_per_mol": -61.8}, "other_saddles_or_held_points": {"about": "These are the structures' own B3LYP-D4 energies, with no thermal terms, above the reactants' complex. None is on the paths above.", "list": [{"between": ["an adduct", "an adduct"], "is_a_saddle": true, "energy_kJ_per_mol": -5.1, "changing_bonds_ang": ["O–H 1.24", "O–H 1.05", "O–H 1.17", "O–H 1.46"]}, {"between": ["intermediate 2", "an adduct"], "is_a_saddle": true, "energy_kJ_per_mol": 0.8, "changing_bonds_ang": ["Si–O 2.51"]}, {"between": ["an adduct", "an adduct"], "is_a_saddle": true, "energy_kJ_per_mol": 7.7, "changing_bonds_ang": ["Si–O 2.71"]}, {"between": ["the products' complex", "intermediate 4"], "is_a_saddle": true, "energy_kJ_per_mol": 8.3, "changing_bonds_ang": ["Si–N 2.60"]}, {"between": ["intermediate 6", "an adduct"], "is_a_saddle": true, "energy_kJ_per_mol": 10.6, "changing_bonds_ang": ["Si–F 2.34", "F–H 1.19", "O–H 1.15"]}, {"between": ["intermediate 5", "an adduct"], "is_a_saddle": true, "energy_kJ_per_mol": 14.6, "changing_bonds_ang": ["Si–F 2.34", "F–H 1.15", "O–H 1.20"]}]}, "starts_in_the_search": 8965, "doubts": ["Some of these results are doubtful; see the notes after them."], "series": ["Si–NHSiH₃, with NH₂ or OSiH₃ on the centre, in which what changes is the number of OSiH₃ groups on the centre", "Si(OSiH₃)₂(NH₂)–NHSiH₃ with each etchant"], "structures_ang": {"the separate cluster": ["N -2.306 1.366 0.286", "Si -0.895 0.457 0.051", "N -1.250 -1.200 -0.150", "Si -0.404 -2.537 0.558", "O 0.185 0.458 1.293", "Si 1.678 0.960 1.764", "O -0.136 1.143 -1.232", "Si 0.898 0.785 -2.461", "H -2.970 1.105 1.011", "H -2.308 2.371 0.128", "H -2.029 -1.437 -0.765", "H -0.885 -3.776 -0.101", "H -0.645 -2.656 2.021", "H 1.062 -2.414 0.361", "H 2.256 -0.073 2.655", "H 2.553 1.147 0.580", "H 1.569 2.243 2.499", "H 1.756 1.967 -2.706", "H 1.743 -0.380 -2.103", "H 0.127 0.470 -3.688"], "the reactants' complex": ["N 2.333 0.984 -0.980", "Si 0.887 2.068 -1.150", "O 0.922 2.962 0.182", "Si 0.403 3.384 1.695", "O -0.321 1.016 -1.218", "Si -1.903 0.540 -1.211", "N 1.006 3.011 -2.544", "Si 0.522 2.650 -4.179", "F 1.621 -1.676 -1.831", "O -0.420 -0.284 1.903", "P 0.884 -1.124 1.563", "O 1.152 -2.075 2.805", "O 2.030 -0.166 1.457", "O 0.616 -1.988 0.332", "O -0.395 -4.198 3.013", "O -2.701 -1.606 1.906", "O -1.490 -3.655 0.565", "H 2.305 0.184 -1.633", "H 3.228 1.470 -1.114", "H -1.007 2.969 1.864", "H 1.260 2.726 2.704", "H 0.520 4.855 1.811", "H -2.543 1.029 -2.455", "H -2.587 1.119 -0.035", "H -1.941 -0.935 -1.169", "H 1.434 3.930 -2.409", "H 0.205 1.205 -4.237", "H 1.627 2.969 -5.116", "H -0.673 3.432 -4.583", "H 1.196 -1.800 -0.909", "H -1.288 -0.797 1.927", "H 0.542 -2.874 2.896", "H 2.333 0.548 -0.011", "H -1.071 -4.092 3.700", "H -0.887 -4.172 2.158", "H -2.444 -2.413 1.401", "H -2.929 -1.924 2.793", "H -1.717 -4.182 -0.215", "H -0.710 -3.092 0.324"], "saddle 1": ["N -1.746 -1.092 -0.747", "Si -0.746 -0.920 0.775", "O 0.291 -2.155 0.892", "Si 1.795 -2.647 0.403", "O -1.915 -1.241 1.884", "Si -2.266 -2.259 3.131", "N -0.313 0.666 1.158", "Si -1.039 1.667 2.377", "F -0.741 -2.219 -3.221", "O 0.619 -0.288 -3.558", "P 1.144 0.348 -2.282", "O 2.681 0.637 -2.494", "O 0.532 1.827 -2.142", "O 0.886 -0.430 -1.029", "O 3.790 1.353 -0.235", "O 1.877 3.291 -0.111", "O -2.093 1.621 -1.670", "H -1.961 -0.152 -1.143", "H -1.290 -1.626 -1.508", "H 2.106 -3.811 1.272", "H 1.796 -3.108 -1.001", "H 2.819 -1.606 0.639", "H -3.462 -1.724 3.821", "H -2.552 -3.619 2.614", "H -1.127 -2.322 4.078", "H 0.408 1.094 0.581", "H -2.480 1.915 2.117", "H -0.314 2.962 2.342", "H -0.917 1.077 3.733", "H -2.428 2.196 -0.962", "H -0.138 -1.388 -3.397", "H 3.163 0.890 -1.638", "H -2.647 -1.545 -0.553", "H 3.134 2.062 -0.016", "H 3.624 0.641 0.403", "H 1.319 3.420 0.671", "H 1.299 2.859 -0.775", "H -2.655 1.806 -2.439", "H -0.454 1.818 -1.973"], "intermediate 1": ["N -1.054 -0.990 2.735", "Si -0.734 -0.131 0.963", "O -0.115 -1.598 0.469", "Si -0.392 -2.710 -0.719", "O 0.409 0.809 1.697", "Si 0.657 2.361 2.168", "N -2.398 0.287 0.873", "Si -3.187 1.186 -0.383", "F 3.806 1.947 -0.312", "O 1.516 2.122 -1.039", "P 0.650 1.021 -1.582", "O -0.005 1.505 -2.920", "O 1.467 -0.265 -1.947", "O -0.510 0.627 -0.648", "O 3.498 -0.812 -0.510", "O 2.410 -2.043 1.670", "O -1.647 -0.153 -4.075", "H -0.181 -1.370 3.112", "H -1.413 -0.338 3.439", "H 0.908 -3.282 -1.133", "H -1.085 -2.102 -1.876", "H -1.244 -3.791 -0.166", "H 2.101 2.669 2.082", "H -0.123 3.308 1.337", "H 0.221 2.511 3.581", "H -3.010 0.016 1.640", "H -2.622 2.540 -0.594", "H -3.215 0.484 -1.690", "H -4.598 1.346 0.063", "H 2.838 2.022 -0.619", "H 2.475 -1.535 2.493", "H 2.273 -0.506 -1.346", "H -2.490 -0.116 -3.593", "H 3.186 -1.224 0.336", "H -1.713 -1.774 2.688", "H 1.488 -1.912 1.365", "H 3.803 0.087 -0.277", "H -0.648 0.857 -3.362", "H -1.321 -1.055 -3.922"], "saddle 2": ["N -3.230 -0.727 0.233", "Si -1.413 0.042 0.070", "O -0.944 -0.950 1.277", "Si -0.397 -2.184 2.192", "O -2.081 1.492 0.445", "Si -1.820 3.104 0.636", "N -1.365 -0.506 -1.636", "Si -0.675 0.604 -2.859", "F 2.383 -1.900 -0.987", "O 1.185 1.742 1.908", "P 1.458 0.974 0.665", "O 2.117 -0.413 1.007", "O 2.454 1.763 -0.267", "O 0.209 0.700 -0.213", "O 1.820 0.872 4.425", "O 0.106 -2.560 -1.599", "O 3.447 0.229 -2.137", "H -3.266 -1.736 0.055", "H -3.917 -0.286 -0.388", "H 0.257 -1.644 3.405", "H -1.551 -3.025 2.601", "H 0.557 -3.025 1.434", "H -0.613 3.555 -0.093", "H -3.006 3.813 0.099", "H -1.680 3.415 2.078", "H -2.255 -0.879 -1.980", "H -0.943 2.014 -2.510", "H -1.376 0.270 -4.122", "H 0.768 0.353 -3.015", "H 1.086 -2.292 -1.366", "H -0.580 -1.600 -1.638", "H 2.861 1.215 -1.020", "H 3.107 -0.642 -1.804", "H 1.615 1.184 3.511", "H -3.577 -0.591 1.188", "H 0.114 -2.980 -2.476", "H 2.502 1.481 4.745", "H 2.230 -1.052 0.217", "H 4.413 0.169 -2.076"], "intermediate 2": ["N -1.049 1.376 -1.169", "Si 0.071 0.722 0.248", "O -1.210 0.680 1.253", "Si -2.143 0.992 2.560", "O 1.038 2.033 0.195", "Si 1.739 3.368 -0.446", "N 1.217 -0.057 1.641", "Si 2.875 -0.574 1.142", "F -0.059 -0.782 -4.593", "O 0.336 -2.137 -2.682", "P -0.252 -1.864 -1.315", "O -1.733 -1.637 -1.232", "O 0.229 -3.071 -0.408", "O 0.489 -0.593 -0.699", "O 0.576 1.673 -3.567", "O -0.363 -2.503 2.105", "O -2.874 -2.067 1.210", "H -0.520 1.536 -2.048", "H -1.524 2.250 -0.926", "H -3.567 0.987 2.156", "H -1.914 -0.028 3.610", "H -1.790 2.329 3.099", "H 0.721 4.195 -1.140", "H 2.786 2.960 -1.413", "H 2.348 4.147 0.656", "H 0.708 -0.884 2.009", "H 3.756 -0.417 2.320", "H 3.333 0.288 0.038", "H 2.792 -1.988 0.737", "H -1.780 0.687 -1.380", "H 0.096 -1.380 -3.747", "H -2.528 -1.905 0.295", "H 1.271 0.606 2.423", "H 1.526 1.626 -3.378", "H 0.371 0.816 -3.999", "H -0.281 -3.187 2.786", "H -1.336 -2.376 1.946", "H -3.399 -2.879 1.139", "H 0.044 -2.941 0.572"], "saddle 3": ["N 1.836 0.327 1.332", "Si 1.006 0.361 -0.392", "O 2.154 -0.496 -1.194", "Si 3.484 -0.240 -2.125", "O 1.426 1.960 -0.525", "Si 1.192 3.539 -0.164", "N -0.221 0.630 -1.873", "Si -0.914 -0.796 -2.748", "F -1.062 1.843 0.631", "O -1.411 -2.374 1.594", "P -0.097 -2.208 0.881", "O -0.145 -3.269 -0.329", "O 1.166 -2.368 1.670", "O -0.112 -0.790 0.155", "O -2.850 0.926 1.881", "O -3.677 -1.284 0.597", "O -1.667 -0.661 3.702", "H 1.885 -0.646 1.684", "H 2.781 0.722 1.310", "H 3.999 -1.562 -2.547", "H 4.525 0.479 -1.351", "H 3.124 0.561 -3.321", "H 1.069 3.748 1.298", "H 0.000 4.083 -0.857", "H 2.391 4.269 -0.647", "H 0.685 -3.334 -0.830", "H -1.348 -0.294 -4.070", "H 0.153 -1.799 -2.899", "H -2.066 -1.292 -1.977", "H -0.985 1.190 -1.467", "H -1.571 -1.374 3.020", "H -2.248 -1.030 4.384", "H 1.308 0.867 2.026", "H -1.868 1.421 1.195", "H -2.852 -1.756 0.883", "H -3.623 -1.247 -0.370", "H 0.233 1.266 -2.541", "H -2.448 0.438 2.652", "H -3.250 0.194 1.334"], "intermediate 3": ["N 0.790 -0.848 -1.834", "Si 0.990 -0.514 0.061", "O 0.731 -2.218 0.397", "Si 1.779 -3.490 0.367", "O 1.232 1.165 -0.279", "Si 2.584 2.067 -0.503", "N 1.210 -0.160 1.970", "Si -0.030 0.858 2.813", "F 2.672 -0.810 -0.057", "O -2.278 -1.340 -1.409", "P -2.072 -0.980 0.110", "O -1.843 -2.379 0.809", "O -3.220 -0.252 0.710", "O -0.741 -0.197 0.227", "O -1.018 2.511 -1.268", "O -3.065 2.480 0.599", "O -2.055 0.702 -2.960", "H 1.701 -0.964 -2.289", "H 0.322 -0.069 -2.307", "H 2.436 -3.625 -0.957", "H 0.972 -4.708 0.628", "H 2.817 -3.371 1.420", "H 2.149 3.470 -0.706", "H 3.472 2.013 0.688", "H 3.354 1.631 -1.696", "H -0.864 -2.584 0.751", "H 0.575 1.232 4.112", "H -1.219 0.019 3.035", "H -0.301 2.061 2.013", "H 2.141 0.252 2.105", "H -2.244 -0.536 -2.044", "H -1.686 1.418 -2.366", "H 0.244 -1.688 -2.045", "H -0.268 2.023 -0.861", "H -3.149 1.500 0.700", "H -2.785 2.798 1.470", "H 1.269 -1.065 2.453", "H -2.896 1.046 -3.296", "H -1.709 2.552 -0.564"], "saddle 4": ["N 0.676 -0.684 -2.073", "Si 1.668 -0.200 -0.514", "O 1.645 -1.778 0.016", "Si 0.789 -3.062 0.562", "O 1.165 1.371 -0.695", "Si 0.164 2.589 -0.269", "N 2.496 0.280 1.172", "Si 3.678 -0.889 1.884", "F 3.095 -0.162 -1.328", "O -2.109 -0.813 -1.260", "P -1.972 -0.509 0.209", "O -2.511 -1.728 1.106", "O -2.915 0.687 0.640", "O -0.559 -0.279 0.683", "O 0.317 0.331 3.120", "O -4.051 2.124 -1.224", "O -2.556 0.999 -3.204", "H 0.991 -1.571 -2.479", "H 0.762 0.029 -2.802", "H 1.706 -4.229 0.528", "H -0.368 -3.339 -0.320", "H 0.329 -2.867 1.955", "H -0.001 2.685 1.201", "H 0.783 3.848 -0.756", "H -1.160 2.442 -0.911", "H -3.437 -1.965 0.931", "H 4.501 -0.114 2.840", "H 4.524 -1.445 0.814", "H 2.916 -1.928 2.599", "H 1.748 0.426 1.883", "H -2.323 0.319 -2.520", "H -1.736 1.493 -3.355", "H -0.339 -0.783 -1.876", "H 0.052 1.239 3.329", "H -3.330 1.246 -0.097", "H -3.856 3.066 -1.100", "H 2.929 1.204 1.061", "H -0.168 0.110 2.284", "H -3.544 1.855 -2.034"], "intermediate 4": ["N 0.737 -0.565 -2.027", "Si 1.696 -0.095 -0.440", "O 1.518 -1.598 0.163", "Si 0.883 -3.059 0.555", "O 0.686 1.158 -0.189", "Si 0.149 2.704 -0.231", "N 2.712 0.373 1.147", "Si 3.974 -0.790 1.703", "F 3.026 0.186 -1.346", "O -1.911 -0.788 -1.059", "P -2.274 -0.566 0.388", "O -3.673 -1.333 0.677", "O -2.579 0.973 0.657", "O -1.335 -1.031 1.453", "O 0.468 0.319 2.910", "O -3.941 2.266 -1.203", "O -2.494 0.911 -3.066", "H 1.096 -1.402 -2.494", "H 0.738 0.186 -2.724", "H 1.919 -4.070 0.223", "H -0.331 -3.350 -0.236", "H 0.605 -3.131 2.004", "H -0.884 2.851 -1.280", "H -0.403 3.079 1.089", "H 1.291 3.598 -0.552", "H -4.323 -1.233 -0.038", "H 4.957 -0.029 2.504", "H 4.620 -1.392 0.521", "H 3.299 -1.806 2.532", "H 1.982 0.450 1.893", "H -2.247 0.273 -2.346", "H -1.687 1.421 -3.234", "H -0.257 -0.735 -1.768", "H -0.210 -0.164 2.366", "H -3.128 1.446 -0.041", "H -4.873 2.003 -1.258", "H 3.104 1.317 1.043", "H 0.596 -0.231 3.696", "H -3.504 1.854 -1.992"], "saddle 5": ["N 1.448 -0.636 -1.826", "Si 1.176 -0.467 0.049", "O 2.751 -0.297 0.466", "Si 4.014 -1.190 1.029", "O 0.786 -2.058 0.191", "Si -0.257 -3.312 0.338", "N 0.440 -0.113 1.806", "Si 0.799 1.474 2.610", "F 0.671 1.083 -0.302", "O -3.159 2.471 0.363", "P -2.488 2.831 -1.045", "O -0.971 3.254 -0.695", "O -3.171 4.047 -1.570", "O -2.442 1.589 -1.911", "O -2.454 0.108 1.450", "O -0.306 0.964 -3.504", "O -1.520 -0.697 -0.898", "H 0.694 -0.209 -2.402", "H 2.308 -0.151 -2.104", "H 5.155 -0.272 1.239", "H 4.382 -2.234 0.042", "H 3.646 -1.837 2.312", "H 0.530 -4.505 0.727", "H -0.940 -3.574 -0.953", "H -1.270 -3.025 1.382", "H -0.597 -0.187 1.765", "H 0.600 1.260 4.060", "H -0.162 2.456 2.081", "H 2.196 1.842 2.319", "H 1.554 -1.612 -2.119", "H -2.893 1.600 0.771", "H -0.384 2.486 -0.544", "H -1.099 1.249 -2.987", "H -2.304 -0.404 0.615", "H -3.137 -0.367 1.947", "H 0.729 -0.886 2.419", "H -0.663 0.575 -4.316", "H -1.799 -1.404 -1.497", "H -1.862 0.143 -1.307"], "intermediate 5": ["N 1.637 -2.932 0.568", "Si 1.285 -1.082 0.098", "O 2.423 -0.484 1.221", "Si 3.993 -0.579 1.662", "O -0.008 -1.021 1.250", "Si 0.151 -0.762 2.880", "N 0.863 0.697 -0.550", "Si 1.807 2.093 0.102", "F 2.435 -1.223 -1.141", "O -2.121 -0.779 -1.670", "P -2.862 -0.036 -0.566", "O -2.662 -0.827 0.800", "O -4.320 0.198 -0.794", "O -2.073 1.324 -0.265", "O -4.915 2.214 -2.532", "O -2.367 3.099 -2.163", "O 0.072 -1.760 -1.143", "H 0.826 -3.528 0.377", "H 1.862 -3.061 1.559", "H 4.310 -1.947 2.149", "H 4.221 0.392 2.759", "H 4.905 -0.259 0.536", "H 0.567 0.620 3.204", "H 1.094 -1.730 3.491", "H -1.197 -0.996 3.454", "H -0.141 0.895 -0.390", "H 3.237 1.872 -0.177", "H 1.327 3.280 -0.641", "H 1.508 2.233 1.535", "H 2.421 -3.328 0.039", "H -0.893 -1.323 -1.360", "H 0.483 -1.979 -1.994", "H -1.813 2.907 -2.935", "H -4.769 1.439 -1.930", "H -1.697 -1.010 0.973", "H 0.957 0.690 -1.573", "H -3.290 2.851 -2.432", "H -5.119 1.828 -3.397", "H -2.138 2.014 -1.004"], "saddle 6": ["N 1.139 -1.828 0.757", "Si 0.611 -0.199 -0.156", "O 2.249 0.321 -0.303", "Si 3.441 0.185 -1.406", "O 0.502 0.623 1.387", "Si 1.687 1.587 2.028", "N -0.014 1.399 -1.111", "Si -1.594 2.128 -0.633", "F 0.711 -1.032 -1.643", "O -0.624 -2.177 3.386", "P -1.921 -1.231 3.213", "O -2.913 -1.413 4.297", "O -1.251 0.194 3.264", "O -2.459 -1.470 1.789", "O -2.207 -1.436 -2.376", "O -0.888 0.555 -3.822", "O -1.089 -0.695 -0.034", "H 0.609 -1.987 1.623", "H 1.005 -2.656 0.169", "H 3.840 -1.231 -1.623", "H 4.621 0.930 -0.898", "H 3.050 0.767 -2.718", "H 2.011 2.740 1.154", "H 1.104 2.123 3.285", "H 2.920 0.846 2.384", "H 0.728 2.107 -1.073", "H -1.575 3.518 -1.148", "H -1.733 2.142 0.831", "H -2.671 1.372 -1.294", "H 2.128 -1.810 1.020", "H -0.822 -3.128 3.352", "H -1.494 -1.029 -0.878", "H -1.413 1.173 -4.354", "H -3.159 -1.255 -2.376", "H -0.609 0.377 2.500", "H -0.091 1.145 -2.112", "H -0.238 0.184 -4.440", "H -1.815 -0.742 -2.956", "H -1.776 -1.097 0.916"], "intermediate 6": ["N 1.586 -2.886 0.685", "Si 1.345 -1.185 -0.251", "O 2.426 -0.381 0.836", "Si 3.950 -0.470 1.407", "O -0.004 -0.792 0.799", "Si 0.092 -0.143 2.319", "N 1.108 0.475 -1.266", "Si 2.110 1.912 -0.851", "F 2.641 -1.604 -1.285", "O -1.932 -1.126 -2.356", "P -2.684 -0.250 -1.302", "O -2.496 -0.935 0.105", "O -4.123 -0.070 -1.616", "O -1.845 1.088 -1.264", "O -5.282 1.900 -0.054", "O -2.756 2.773 0.460", "O 0.230 -1.993 -1.357", "H 0.731 -3.447 0.632", "H 1.810 -2.788 1.680", "H 4.164 -1.751 2.133", "H 4.157 0.655 2.352", "H 4.968 -0.377 0.329", "H 0.564 1.259 2.330", "H 0.936 -0.967 3.218", "H -1.297 -0.167 2.842", "H 0.110 0.741 -1.219", "H 3.536 1.554 -0.954", "H 1.788 2.943 -1.867", "H 1.728 2.395 0.485", "H 2.334 -3.450 0.272", "H -1.030 -1.493 -1.992", "H 0.701 -2.452 -2.067", "H -2.630 3.698 0.197", "H -4.968 1.189 -0.662", "H -1.522 -0.958 0.396", "H 1.255 0.239 -2.254", "H -3.724 2.589 0.333", "H -5.818 2.489 -0.607", "H -2.158 1.784 -0.583"], "saddle 7": ["N -0.590 -2.028 1.131", "Si 0.199 -0.272 0.820", "O 1.052 -0.546 2.241", "Si 2.280 0.204 3.029", "O -1.160 0.560 1.284", "Si -1.770 1.345 2.583", "N 2.463 -1.801 0.015", "Si 2.312 -2.342 -1.628", "F 1.219 1.047 0.442", "O -1.802 2.410 -1.615", "P -1.263 1.868 -2.994", "O 0.132 1.205 -2.707", "O -1.168 2.871 -4.078", "O -2.299 0.743 -3.385", "O -2.454 -1.378 -1.757", "O 0.080 3.452 -0.159", "O -0.022 -0.505 -0.840", "H 0.062 -2.785 0.905", "H -1.442 -2.202 0.588", "H 3.536 0.185 2.238", "H 2.504 -0.537 4.295", "H 1.938 1.612 3.354", "H -0.954 2.543 2.908", "H -1.802 0.457 3.773", "H -3.151 1.772 2.257", "H 2.575 -2.521 0.730", "H 2.323 -1.161 -2.519", "H 3.420 -3.242 -2.063", "H 1.053 -3.112 -1.773", "H -0.835 -2.142 2.119", "H -1.105 2.863 -1.031", "H 0.136 0.537 -1.924", "H -0.217 3.900 0.648", "H -2.561 -2.221 -2.226", "H -3.182 -1.344 -1.115", "H 3.167 -1.080 0.182", "H 0.548 2.646 0.146", "H -0.842 -0.969 -1.116", "H -2.379 -0.034 -2.759"], "the products' complex": ["N -1.774 0.174 1.506", "Si -1.376 1.949 0.866", "O -2.985 2.322 1.012", "Si -3.908 3.651 0.701", "O -0.832 1.270 -0.540", "Si -0.112 1.801 -1.922", "N 0.241 -2.743 -0.983", "Si -1.405 -2.556 -1.735", "F -0.983 3.544 0.350", "O 1.770 0.478 2.626", "P 1.912 -0.550 1.415", "O 2.351 0.143 0.153", "O 3.087 -1.458 1.995", "O 0.632 -1.356 1.296", "O 2.638 -1.560 -1.871", "O 3.944 -3.064 0.046", "O -0.342 2.094 2.186", "H -2.132 0.174 2.466", "H -0.938 -0.441 1.479", "H -3.512 4.794 1.559", "H -3.811 4.048 -0.725", "H -5.311 3.282 1.006", "H -1.067 2.605 -2.726", "H 1.090 2.620 -1.637", "H 0.286 0.607 -2.702", "H 1.025 -2.368 -1.565", "H -1.361 -3.267 -3.027", "H -1.628 -1.111 -1.892", "H -2.351 -3.173 -0.786", "H -2.492 -0.269 0.926", "H 0.979 1.075 2.521", "H 2.548 -0.819 -1.208", "H 4.907 -3.073 -0.064", "H 2.979 -1.169 -2.688", "H 3.594 -2.600 -0.752", "H 0.341 -2.218 -0.057", "H 0.471 -3.726 -0.789", "H 0.063 2.972 2.262", "H 3.463 -2.080 1.301"], "saddle 8": ["N 2.437 1.305 -0.574", "Si 0.865 2.141 -0.979", "O 1.248 3.663 -0.496", "Si 0.834 4.737 0.685", "O -0.269 1.639 0.066", "Si -1.860 1.204 0.157", "N 0.519 2.272 -2.626", "Si -0.018 1.133 -3.828", "F 0.624 -0.178 -1.669", "O -0.258 -0.854 2.310", "P 0.996 -1.386 1.519", "O 1.471 -2.723 2.196", "O 2.081 -0.367 1.580", "O 0.543 -1.769 0.078", "O -0.046 -4.819 1.961", "O -2.480 -2.199 2.173", "O -1.536 -3.589 0.015", "H 2.740 0.683 -1.332", "H 3.194 1.976 -0.397", "H -0.637 4.923 0.717", "H 1.295 4.246 2.007", "H 1.496 6.023 0.371", "H -2.641 2.047 -0.781", "H -2.315 1.451 1.542", "H -2.044 -0.217 -0.199", "H 0.575 3.234 -2.965", "H -1.264 0.420 -3.466", "H 1.016 0.171 -4.276", "H -0.338 1.990 -5.005", "H 0.571 -1.011 -0.734", "H -1.112 -1.405 2.269", "H 0.858 -3.533 2.128", "H 2.344 0.692 0.282", "H -0.599 -4.961 2.745", "H -0.671 -4.550 1.246", "H -2.326 -2.765 1.379", "H -2.574 -2.819 2.913", "H -1.897 -3.867 -0.839", "H -0.821 -2.938 -0.171"], "intermediate 7": ["N -0.537 -0.428 -2.425", "Si 0.903 -0.922 -1.208", "O 1.644 0.506 -1.612", "Si 3.053 1.249 -1.192", "O 1.179 -2.245 -2.172", "Si 2.295 -3.457 -2.193", "N -0.212 -0.968 0.138", "Si 0.061 -1.909 1.591", "F 2.191 -1.360 -0.134", "O 0.054 1.560 1.113", "P -1.266 2.273 1.594", "O -0.900 2.954 2.954", "O -1.783 3.267 0.616", "O -2.292 1.137 1.959", "O -2.240 1.909 -1.736", "O 0.487 1.392 4.512", "O -3.198 -0.082 -0.149", "H -0.161 -0.289 -3.367", "H -1.029 0.444 -2.172", "H 3.133 1.483 0.270", "H 3.077 2.555 -1.892", "H 4.224 0.448 -1.624", "H 2.001 -4.292 -3.381", "H 3.671 -2.916 -2.312", "H 2.202 -4.299 -0.976", "H -1.208 -0.901 -0.092", "H -1.258 -2.043 2.256", "H 0.984 -1.210 2.517", "H 0.589 -3.266 1.314", "H -2.698 0.644 1.166", "H -0.053 0.626 0.727", "H -0.380 2.362 3.595", "H -1.251 -1.159 -2.506", "H -2.757 2.404 -2.390", "H -2.084 2.527 -0.981", "H -0.040 1.011 5.234", "H 0.759 0.628 3.976", "H -3.005 0.601 -0.839", "H -4.155 -0.234 -0.180"], "saddle 9": ["N -0.871 -0.512 -2.387", "Si 0.631 -1.053 -1.284", "O 1.393 0.335 -1.745", "Si 2.846 1.068 -1.483", "O 0.726 -2.423 -2.205", "Si 1.773 -3.690 -2.344", "N -0.387 -1.003 0.187", "Si -0.300 -2.337 1.368", "F 1.948 -1.556 -0.296", "O 0.431 0.948 1.535", "P -0.358 2.270 1.564", "O 0.205 3.148 2.742", "O -0.321 3.060 0.294", "O -1.847 1.945 2.020", "O -1.918 2.102 -1.648", "O 0.454 1.966 5.070", "O -3.044 0.460 0.189", "H -0.578 -0.489 -3.368", "H -1.235 0.432 -2.169", "H 3.074 1.321 -0.042", "H 2.816 2.359 -2.208", "H 3.951 0.234 -2.016", "H 3.147 -3.209 -2.629", "H 1.784 -4.517 -1.115", "H 1.298 -4.515 -3.480", "H -1.371 -0.752 0.020", "H -1.590 -2.324 2.094", "H 0.812 -2.093 2.308", "H -0.122 -3.632 0.679", "H -2.357 1.364 1.376", "H 0.029 0.032 0.862", "H 0.298 2.678 3.631", "H -1.660 -1.164 -2.341", "H -2.332 2.806 -2.168", "H -1.323 2.546 -0.986", "H -0.338 1.443 5.279", "H 1.178 1.319 5.056", "H -2.837 1.050 -0.578", "H -4.009 0.378 0.218"]}, "notes_on_the_results": {"doubts": ["For intermediate 7: a further imaginary mode of 105i cm⁻¹ remained, though it was pushed along that mode and relaxed again."]}, "run_times": ["search by a learned potential (OrbMol-v2) plus a model of solvation (39 atoms): 1,216 s on 32 vCPUs (Intel Xeon).", "convergence of saddles, with the descents to their ends, by B3LYP-D4 in C-PCM water, in PySCF, 15 runs (39 atoms): 1,146 to 3,192 s each on 16 vCPUs (AMD EPYC, Intel Xeon).", "relaxation of the lowest candidates by B3LYP-D4 in C-PCM water, in PySCF, 10 runs (39 atoms): 602 to 1,879 s each on 16 vCPUs (AMD EPYC, Intel Xeon).", "vibrations by B3LYP-D4 in C-PCM water, in PySCF, 36 runs (39 atoms): 1,039 to 2,371 s each on 32 vCPUs (AMD EPYC, Intel Xeon).", "def2-TZVPD single points in PySCF, in four functionals in SMD water, and in ωB97M-V also in C-PCM and a vacuum, 24 runs (39 atoms): 931 to 2,053 s each on 16 vCPUs (AMD EPYC, Intel Xeon).", "search by a learned potential (OrbMol-v2) plus a model of solvation, 3 runs (15 to 20 atoms): 150 to 689 s each on 16 vCPUs (AMD EPYC, Intel Xeon).", "relaxation of the lowest candidates by B3LYP-D4 in C-PCM water, in PySCF, 2 runs (19 to 20 atoms): 224 to 320 s each on 8 vCPUs (AMD EPYC, Intel Xeon).", "vibrations by B3LYP-D4 in C-PCM water, in PySCF, 3 runs (15 to 20 atoms): 123 to 406 s each on 16 vCPUs (AMD EPYC).", "search by a learned potential (OrbMol-v2) plus a model of solvation, 2 runs (2 to 7 atoms): 11 to 22 s each on 4 vCPUs (AMD EPYC).", "relaxation of the lowest candidates by B3LYP-D4 in C-PCM water, in PySCF, 3 runs (2 to 15 atoms): 12 to 225 s each on 4 vCPUs (AMD EPYC).", "vibrations by B3LYP-D4 in C-PCM water, in PySCF, 2 runs (2 to 7 atoms): 7 to 32 s each on 4 vCPUs (AMD EPYC).", "def2-TZVPD single points in PySCF, in four functionals in SMD water, and in ωB97M-V also in C-PCM and a vacuum, 5 runs (2 to 20 atoms): 11 to 360 s each on 4 vCPUs (AMD EPYC)."]}